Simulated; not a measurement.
{"formula": "Sc4FeAu3", "space_group": "P4/mmm", "property": "relaxed structure and formation energy", "method": {"name": "r²SCAN", "program": "our DFT code", "known_error": "On magnetic metals in our tests, it missed measured formation enthalpies by 0.08 eV per atom and volumes by 2% on average. Its competing phases and elements may have used any of our builds. Put on one zero, their energies agreed within 0.13 meV per atom in nine of ten, but about one magnetic run in fifty ended in another state."}, "notes": ["A learned potential took the relaxation's first steps, and DFT finished it. No distortion of lower symmetry was looked for, except any that an order of spins or orbitals brings, so the crystal may be unstable against one.", "The values with spin–orbit coupling rest on a further run, with no atom moved and the spins started along c. All the others leave it out. In our tests on six compounds, our DFT code and VASP differed by 0.01 eV per atom on average in the coupling's effect on the formation energy.", "The hull is built from a list of measured and predicted phases of these elements, in the same method. Most of those were relaxed by a learned potential and then loosely by DFT, which in a few left the potential's cell as it was.", "In our tests the cohesive energies of 22 transition metals missed by 0.4 eV per atom on average, and a compound carries its elements' errors in proportion.", "The states at the Fermi level are averaged over about 0.1 eV.", "A label such as Sc1 counts that element's sites, in the structure's order.", "The formation energy is relative to hcp Sc (ferromagnetic in r²SCAN, unlike the real metal; the moments lower that metal by about 40 meV per Sc atom), ferromagnetic bcc Fe and fcc Au.", "Our list of phases has no other structure of this formula, so none was compared.", "r²SCAN puts the magnetic metals Cr, Fe and Co too low in energy beside many of their compounds, so one that has been made can seem unstable, most of all where that element is among its competing phases. In our tests, the formation energies of CoSb, Co₂P, Zr₂Co, HfCo₂, FeGe, FeSi and Cr₃Si lay about 0.1 to 0.2 eV per atom above measured ones, but those of Pt's alloys with Cr or Fe (CrPt₃, FePt, FePt₃ and Fe₃Pt) lay about as far below.", "r²SCAN can give a metal moments that are too large, or that the real one lacks, and can choose the wrong order."], "caution": "Some of these results are doubtful; see the notes after them.", "values": {"formation_energy_eV_per_atom": -0.628, "energy_above_hull_meV_per_atom": 75, "cohesive_energy_eV_per_atom": 4.51, "band_gap_eV": 0.0, "states_at_fermi_level_per_eV_per_atom": 0.82, "unenhanced_sommerfeld_coefficient_mJ_per_K2_per_mol_of_atoms": 1.94, "density_g_per_cm3": 9.19, "volume_Å3_per_atom": 18.66, "magnetic_order": "ferromagnetic", "kind_of_order_is_decided_in_this_method": false, "net_moment_μB_per_formula_unit": 1.02, "formation_energy_with_spin_orbit_eV_per_atom": -0.654, "band_gap_with_spin_orbit_eV": 0.0, "states_at_fermi_level_with_spin_orbit_per_eV_per_atom": 0.81, "dimensions_of_bonding": 3, "is_polar": false, "nearest_neighbours_Å": {"Sc–Fe": 2.81, "Sc–Au": 2.91}, "neighbours": {"Sc1": "4 Fe at 2.81 Å, 4 Au at 2.93 Å and 6 Sc (1 at 3.08, 4 at 3.33 and 1 at 3.46 Å)", "Sc2": "8 Au (4 at 2.91 and 4 at 2.93 Å) and 6 Sc (4 at 3.33, 1 at 3.46 and 1 at 3.47 Å)", "Fe": "8 Sc at 2.81 Å and 2 Au at 3.29 Å", "Au1": "8 Sc at 2.93 Å and 4 Au at 3.33 Å", "Au2": "8 Sc (4 at 2.91 and 4 at 2.93 Å), 1 Fe at 3.29 Å and 4 Au at 3.33 Å"}, "shortest_distances_of_other_pairs_Å": {"Fe–Fe": 3.33}, "lowest_mixture_of_other_formulas": [{"formula": "ScAu", "space_group": "Cmcm", "share_of_atoms": 0.625, "formation_energy_eV_per_atom": -0.86, "structure_is_by_analogy": true}, {"formula": "Sc2Au", "space_group": "Pnma", "share_of_atoms": 0.188, "formation_energy_eV_per_atom": -0.715, "structure_is_from": "the Materials Project"}, {"formula": "ScFe2", "space_group": "Fd-3m", "share_of_atoms": 0.188, "formation_energy_eV_per_atom": -0.164, "structure_is_from": "the Materials Project"}], "energy_above_that_mixture_meV_per_atom": 75}, "structure": {"cell": {"a": 3.329, "c": 13.471}, "sites": [["Sc", "2g", 0, 0, 0.1144], ["Sc", "2g", 0, 0, 0.3711], ["Fe", "1c", 0.5, 0.5, 0], ["Au", "1d", 0.5, 0.5, 0.5], ["Au", "2h", 0.5, 0.5, 0.244]], "relaxed_in": "r²SCAN", "before_relaxation": {"source": "a guess, made by putting other elements into a known structure and scaling its cell", "space_group": "P4/mmm", "cell": {"a": 3.322, "c": 13.476}, "sites": [["Sc", "2g", 0, 0, 0.1124], ["Sc", "2g", 0, 0, 0.3706], ["Fe", "1c", 0.5, 0.5, 0], ["Au", "1d", 0.5, 0.5, 0.5], ["Au", "2h", 0.5, 0.5, 0.2419]]}}, "notes_on_the_results": {"notes": ["The ScAu in the mixture lies 5 meV per atom below a measured form, which is in space group Pm-3m (COD 1510291).", "The magnetic order is undecided, since the lowest states are too close to rank with confidence."]}, "run_times": {"relaxation_and_ground_state": ["The learned potential PET-OMat, first guess at the structure, which DFT may not use (8 atoms): 10 s on 4 vCPUs (AMD EPYC).", "Our DFT code, r²SCAN single point, 2 runs (8 atoms, spin-polarised): 20 s (64 k-points) and 52 s (288 k-points, light settings) on 4 vCPUs (AMD EPYC).", "Our DFT code, r²SCAN relaxation (8 atoms, 256 k-points, spin-polarised, 6 steps): 14 s on 16 vCPUs (AMD EPYC).", "Our DFT code, r²SCAN single point, 8 runs: from 10 s (8 atoms, 288 k-points, light settings) to 52 s (8 atoms, 576 k-points, spin-polarised) on 4 vCPUs (AMD EPYC), summing to 4.0 min.", "Our DFT code, r²SCAN single point, 6 runs (spin-polarised): from 12 s (16 atoms, 144 k-points, light settings) to 95 s (32 atoms, 72 k-points, light settings) on 16 vCPUs (AMD EPYC), summing to 4.2 min.", "Our DFT code, r²SCAN single point with band energies (8 atoms, 576 k-points, bands at 162 k-points, spin-polarised): 19 s on 16 vCPUs (AMD EPYC).", "Our DFT code, r²SCAN single point with density of states (8 atoms, 144 k-points, 1,152-point k-mesh for the density of states, spin-polarised): 16 s on 16 vCPUs (AMD EPYC).", "Our DFT code, r²SCAN+SOC single point with density of states (8 atoms, 144 k-points, 1,152-point k-mesh for the density of states): 30 s on 16 vCPUs (AMD EPYC).", "Together these used 1.8 vCPU-hours."]}}